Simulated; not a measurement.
{"subject": "BP with C on 6.25% of the P sites (2.7×10²¹ cm⁻³)", "series": ["Dopants on 6.25% of the P sites of BP (2.7×10²¹ cm⁻³)", "C on P in BP"], "host": {"name": "BP", "space_group": "F-43m", "conventional_vectors_ang": {"a": [4.536, 0.0, 0.0], "b": [0.0, 4.536, 0.0], "c": [0.0, 0.0, 4.536]}, "about": "Its lattice was relaxed beforehand in our DFT code, with r²SCAN.", "conduction_edge_at": "0.82 of the way from Γ to X", "valence_edge_at": "Γ"}, "cell": {"about": "One neutral dopant in a periodic cell with the undoped lattice, so the dopants form an ordered array, all of them substitutional, with no pairs, clusters or compensating defects. It doesn't show whether so much can be dissolved, or how much of it would be active in a real sample. In particular, one neutral dopant can't form a negative DX centre by taking another's electron.", "formula": "B16P15C", "nearest_dopants_apart_ang": 7.9, "vectors_ang": [[-4.536, 4.536, 4.536], [4.536, -4.536, 4.536], [4.536, 4.536, -4.536]]}, "structure": {"method": "r²SCAN in VASP 6.6.1 (our patched build), on a k-mesh of 4×4×4, shifted off Γ, with our own optimiser. PBEsol first relaxed 6 starts with no symmetry in a cell of 64 atoms: the dopant on its site, with its neighbours moved out or in, with a bond broken in either of two ways, and shaken. r²SCAN then relaxed the lowest few there, each with the symmetry that it nearly had, and the best once more with no symmetry and a bond stretched. The lowest, and up to three others that might be lower at this concentration, were then relaxed in this cell. A form with less symmetry is taken only if it's lower by about 0.03 eV. In r²SCAN, a dopant whose valence differs from the replaced atom's began with a moment, and unless one is given lost it, or was lower without it. A hybrid's own relaxation, which wasn't run, might trap a carrier that this leaves free.", "site": "P site, beside 4 B", "point_group": "-43m", "keeps_the_site's_symmetry": true, "dopant's_move_ang": 0.0, "bonds_ang": ["B 1.722", "B 1.722", "B 1.722", "B 1.722"], "the_replaced_atom's_bonds_ang": ["B 1.964", "B 1.964", "B 1.964", "B 1.964"], "atoms_near_the_dopant_ang": ["C 0.000 0.000 0.000", "B -0.994 -0.994 -0.994", "B 0.994 0.994 -0.994", "B 0.994 -0.994 0.994", "B -0.994 0.994 0.994", "P -0.006 -2.235 2.235", "P -0.006 2.235 -2.235", "P -2.235 -0.006 2.235", "P 2.235 2.235 0.006", "P 2.235 0.006 2.235", "P -2.235 2.235 -0.006", "P 0.006 2.235 2.235", "P 0.006 -2.235 -2.235", "P 2.235 -0.006 -2.235", "P 2.235 -2.235 -0.006", "P -2.235 0.006 -2.235", "P -2.235 -2.235 0.006", "B 1.152 -1.152 -3.401", "B 1.152 -3.401 -1.152", "B 1.152 3.401 1.152", "B 1.152 1.152 3.401", "B -1.152 -3.401 1.152", "B 3.401 -1.152 -1.152", "B -1.152 1.152 -3.401", "B -3.401 -1.152 1.152", "B -3.401 1.152 -1.152", "B -1.152 3.401 -1.152", "B -1.152 -1.152 3.401", "B 3.401 1.152 1.152"]}, "lattice_strain": {"method": "r²SCAN in VASP 6.6.1 (our patched build): the doped cell's stress, less the undoped cell's and corrected for the plane waves' cutoff and the forces left on its atoms, over the host's stiffness. This is the strain that would free the cell, to first order, averaged over the dopant's orientations. It includes the free carriers' own effect. The bands below are at the undoped lattice, and the gap's further change is the undoped host's under this strain, in r²SCAN.", "known_error": "Against measured lattices, for 17 dopants in Si, Ge, diamond, GaAs, GaSb and two oxides, the median error in the strain over the dopants' density was 0.25 Å³, or 9%, with every sign right, which passed our check. In those oxides, Nb's in SrTiO₃ was 1% too large, and Sn's in In₂O₃ 37% too small. It has no layered host.", "mean_linear_strain_percent": -0.996, "linear_strain_over_the_dopants'_density_ang3": -3.72, "gap's_further_change_eV": -0.041}, "bands": {"method": "Each method is a self-consistent run in VASP 6.6.1 (our patched build) on the structure above, with a Gaussian smearing of 0.08 eV and no spin–orbit coupling. Our own script unfolds its orbitals by projecting them on the host's Bloch states. A doped cell's band edge is where most of the weight of the host's edge state has gone, so the dopant's own states may lie in the gap beyond it. Where the dopant splits degenerate states, an edge or valley is the mean of those that fold onto one k-point of the cell. Changes are from the same cell with no dopant, and an edge's own shift is against the mean potential at the cores of the host's atoms beyond the dopant's neighbours. A share on an atom is that of the weight within all the atoms' spheres. Carriers count as free where over half of their orbital (or 35%, if that gives a whole number of them) lies on the host's few states nearest the edge, or nearly all on its nearest dozen, and the edge itself holds some. Two filled orbitals that share one such state evenly count as one. The plane waves reach 430 eV, with the PAW files B_GW, C_GW and P_GW. The undoped host's Fermi surface for that many carriers comes from fine k-meshes of its primitive cell, in the same method, at 0 K, and gives the rigid bands' values. The unfolded band's shift and slope at 4 pairs of k-points then give the values with the dopant, and those with the same carriers in a uniform background in its place. Those points lie away from the array's Bragg planes, on HSE06's surface for the nearest of 0.5, 1, 2 or 3 carriers in the cell. An ordered array also slows an orbital just by mixing in the host's states that it folds nearby, as a random alloy wouldn't. So the slope is divided by that which the same mixture of up to 14 of the nearest would have in the rigid bands. The Fermi level and the edges keep the array's repulsion between those states, except among nearly level ones, whose mean is taken. The optical mass is ne²/ε₀ωp², with ωp unscreened, so a measured plasma edge lies lower by about √ε∞. It has no enhancement by phonons. None of these functionals has the carriers' dynamical screening, which narrows a real doped crystal's gap, and only the hybrid has part of their exchange. The array folds host states near the valence edge onto each other, and the dopant's self-consistent potential mixes them. The scattering potential is the root-mean-square matrix element between those that first become nearly level, about 0.48 eV from the edge and 0.98 Å⁻¹ apart, times the cell's volume. Where a second band is nearly level at the same wavevector, the mean includes the element with it too, which may be zero by symmetry. In the Born approximation the rate of scattering between them goes as its square. It isn't a mobility, and says nothing of scattering between other states. It's left out where the dopant mixes them strongly with further levels.", "known_error": "The masses missed our check against measured plasma energies: for 10 pairs of host and dopant, HSE06's median error was 32%, and the meta-GGAs' 19 to 34%. In HSE06, Mo in In₂O₃ got no mass, and counts as a miss. P in Ge was within 1%, Sn in In₂O₃ about 10% too light, C in GaAs 45% too heavy, and Nb in SrTiO₃ 65% too light. Two labs' masses for Al in ZnO themselves differ by a factor of 1.8. The rise of the absorption edge, or of the Fermi level over the valence edge, missed our check: for 10 donors in oxides and GaN, HSE06's was always above the measured one, by a median of 0.24 eV, or 82%, and the meta-GGAs' by 0.23 to 0.29 eV. It had the right order in 39 of the 41 pairs of one lab's samples that differ by over 0.05 eV. The gap's narrowing by carriers missed our check: for Si in β-Ga₂O₃ and Zn in GaAs, HSE06 gave only about 12% of that inferred from measurements, and the meta-GGAs about 5%. In our tests on F in ZnO and Al in Si, a cutoff of 620 eV with finer grids moved the meta-GGAs' change of gap, Fermi level and mass by at most 1%. For Al in 54 atoms of Si, a finer k-mesh moved HSE06's by 3%, 1% and under 1%. The array's shape matters. For 147 dopants in two shapes of cell, scaled to one concentration, r²SCAN's change of gap differed by a median of 0.012 eV (28% of it), and for one in ten by over 0.04 eV, or more than its own size. Between two shapes of cell, for 120 donors and acceptors in r²SCAN, the dopant's effect on the Fermi level differed by a median of 0.006 eV (2% of its depth), and for one in ten by over 0.04 eV (9%). Its effect on the mass differed by under 4% of the mass for nine in ten.", "HSE06, a screened hybrid": {"k_mesh": "3×3×3, through Γ", "spin": "It was run without spin.", "outcome": "Each dopant gives 1 free hole to the host's valence band, or 2.7×10²¹ cm⁻³.", "undoped_gap_eV": 1.964, "gap_change_eV": -0.075, "conduction_edge": {"shift_eV": 0.21, "weight_kept_percent": 99, "on_the_dopant_percent": 0.7}, "valence_edge": {"shift_eV": 0.285, "weight_kept_percent": 98, "on_the_dopant_percent": 4.1}, "free_holes": {"with_the_dopant": {"fermi_level_below_the_valence_edge_eV": 0.575, "fermi_level_below_the_conduction_edge_eV": 2.464, "optical_mass_in_electron_masses": 0.432, "unscreened_plasma_energy_eV": 2.92}, "undoped_in_a_uniform_background": {"gap_change_eV": -0.044, "fermi_level_below_the_valence_edge_eV": 0.577, "optical_mass_in_electron_masses": 0.43, "unscreened_plasma_energy_eV": 2.93}, "undoped_with_rigid_bands": {"fermi_level_below_the_valence_edge_eV": 0.554, "optical_mass_in_electron_masses": 0.438, "unscreened_plasma_energy_eV": 2.9, "states_at_the_fermi_level_per_eV_cm3": 7.7e+21}}, "band_at_the_fermi_surface": {"slope_over_the_undoped_band's": 1.01, "at_each_pair_of_k_points": [1.03, 1.02, 1.01, 1.01], "with_only_the_seven_nearest_put_down_to_the_array": 1.01, "with_the_array's_own_slowing": 1.01, "weight_kept_percent": 98, "on_the_dopant_percent": 4.1, "mostly_in_its_shell": "p", "on_the_replaced_atom_when_undoped_percent": 3.6}, "scattering_potential_for_holes_eV_ang3": 3.0}, "r²SCAN, a meta-GGA": {"k_mesh": "6×6×6, shifted off Γ", "spin": "It was run without spin.", "outcome": "Each dopant gives 1 free hole to the host's valence band, or 2.7×10²¹ cm⁻³.", "undoped_gap_eV": 1.412, "gap_change_eV": 0.008, "conduction_edge": {"shift_eV": 0.198, "weight_kept_percent": 99, "on_the_dopant_percent": 0.7}, "valence_edge": {"shift_eV": 0.19, "weight_kept_percent": 98, "on_the_dopant_percent": 4.2}, "free_holes": {"with_the_dopant": {"fermi_level_below_the_valence_edge_eV": 0.549, "fermi_level_below_the_conduction_edge_eV": 1.969, "optical_mass_in_electron_masses": 0.445, "unscreened_plasma_energy_eV": 2.88}, "undoped_in_a_uniform_background": {"gap_change_eV": 0.039, "fermi_level_below_the_valence_edge_eV": 0.55, "optical_mass_in_electron_masses": 0.444, "unscreened_plasma_energy_eV": 2.88}, "undoped_with_rigid_bands": {"fermi_level_below_the_valence_edge_eV": 0.552, "optical_mass_in_electron_masses": 0.443, "unscreened_plasma_energy_eV": 2.89, "states_at_the_fermi_level_per_eV_cm3": 7.8e+21}, "rigid_bands'_change_with_spin_orbit_coupling": {"fermi_level's_depth_eV": 0.014, "optical_mass_percent": 1}}, "band_at_the_fermi_surface": {"slope_over_the_undoped_band's": 0.99, "at_each_pair_of_k_points": [1.0, 1.0, 0.99, 0.99], "with_only_the_seven_nearest_put_down_to_the_array": 0.99, "with_the_array's_own_slowing": 0.99, "weight_kept_percent": 98, "on_the_dopant_percent": 4.2, "mostly_in_its_shell": "p", "on_the_replaced_atom_when_undoped_percent": 3.6}, "scattering_potential_for_holes_eV_ang3": 4.0}, "TASK, a meta-GGA made for band gaps": {"k_mesh": "6×6×6, shifted off Γ", "spin": "It was run without spin.", "outcome": "Each dopant gives 1 free hole to the host's valence band, or 2.7×10²¹ cm⁻³.", "undoped_gap_eV": 1.481, "gap_change_eV": 0.015, "conduction_edge": {"shift_eV": 0.199, "weight_kept_percent": 99, "on_the_dopant_percent": 0.7}, "valence_edge": {"shift_eV": 0.183, "weight_kept_percent": 97, "on_the_dopant_percent": 4.2}, "free_holes": {"with_the_dopant": {"fermi_level_below_the_valence_edge_eV": 0.62, "fermi_level_below_the_conduction_edge_eV": 2.117, "optical_mass_in_electron_masses": 0.401, "unscreened_plasma_energy_eV": 3.03}, "undoped_in_a_uniform_background": {"gap_change_eV": 0.04, "fermi_level_below_the_valence_edge_eV": 0.622, "optical_mass_in_electron_masses": 0.401, "unscreened_plasma_energy_eV": 3.04}, "undoped_with_rigid_bands": {"fermi_level_below_the_valence_edge_eV": 0.623, "optical_mass_in_electron_masses": 0.4, "unscreened_plasma_energy_eV": 3.04, "states_at_the_fermi_level_per_eV_cm3": 7e+21}}, "band_at_the_fermi_surface": {"slope_over_the_undoped_band's": 1.0, "at_each_pair_of_k_points": [1.0, 1.0, 0.99, 0.99], "with_only_the_seven_nearest_put_down_to_the_array": 0.99, "with_the_array's_own_slowing": 0.99, "weight_kept_percent": 98, "on_the_dopant_percent": 4.2, "mostly_in_its_shell": "p", "on_the_replaced_atom_when_undoped_percent": 3.7}, "scattering_potential_for_holes_eV_ang3": 2.0}, "LAK, a meta-GGA made for gaps and bonding": {"k_mesh": "6×6×6, shifted off Γ", "spin": "It was run without spin.", "outcome": "Each dopant gives 1 free hole to the host's valence band, or 2.7×10²¹ cm⁻³.", "undoped_gap_eV": 1.768, "gap_change_eV": 0.008, "conduction_edge": {"shift_eV": 0.205, "weight_kept_percent": 99, "on_the_dopant_percent": 0.7}, "valence_edge": {"shift_eV": 0.197, "weight_kept_percent": 98, "on_the_dopant_percent": 4.2}, "free_holes": {"with_the_dopant": {"fermi_level_below_the_valence_edge_eV": 0.552, "fermi_level_below_the_conduction_edge_eV": 2.329, "optical_mass_in_electron_masses": 0.449, "unscreened_plasma_energy_eV": 2.87}, "undoped_in_a_uniform_background": {"gap_change_eV": 0.041, "fermi_level_below_the_valence_edge_eV": 0.554, "optical_mass_in_electron_masses": 0.447, "unscreened_plasma_energy_eV": 2.87}, "undoped_with_rigid_bands": {"fermi_level_below_the_valence_edge_eV": 0.556, "optical_mass_in_electron_masses": 0.445, "unscreened_plasma_energy_eV": 2.88, "states_at_the_fermi_level_per_eV_cm3": 7.8e+21}}, "band_at_the_fermi_surface": {"slope_over_the_undoped_band's": 0.99, "at_each_pair_of_k_points": [1.0, 0.99, 0.99, 0.99], "with_only_the_seven_nearest_put_down_to_the_array": 0.99, "with_the_array's_own_slowing": 0.99, "weight_kept_percent": 97, "on_the_dopant_percent": 4.3, "mostly_in_its_shell": "p", "on_the_replaced_atom_when_undoped_percent": 3.6}, "scattering_potential_for_holes_eV_ang3": 5.0}, "agreement": "The methods agree on the number of free carriers. At the undoped lattice the gap narrows in HSE06, and changes by no more than 0.01 eV in r²SCAN and LAK, and widens in TASK. Against the rigid bands', the optical mass changes by no more than 8% in HSE06, r²SCAN, TASK and LAK."}, "run_times": ["PBEsol relaxation of a doped cell in VASP, 6 runs (64 atoms): 204 to 337 s each on 8 vCPUs (AMD EPYC).", "r²SCAN relaxation of a doped cell in VASP (64 atoms): 278 s on 16 vCPUs (Intel Xeon).", "r²SCAN relaxation of a doped cell in VASP (64 atoms): 687 s on 32 vCPUs (AMD EPYC).", "r²SCAN relaxation of a doped cell in VASP (32 atoms): 216 s on 8 vCPUs (AMD EPYC).", "r²SCAN bands of the doped cell in VASP (32 atoms): 165 s on 8 vCPUs (AMD EPYC).", "r²SCAN stress of the doped cell in VASP (32 atoms): 324 s on 8 vCPUs (AMD EPYC).", "r²SCAN stress of the undoped cell in VASP (32 atoms): 164 s on 8 vCPUs (AMD EPYC).", "r²SCAN bands of the undoped cell in VASP (32 atoms): 163 s on 8 vCPUs (AMD EPYC).", "r²SCAN bands of the undoped cell with carriers in a uniform background in VASP (32 atoms): 211 s on 8 vCPUs (Intel Xeon).", "TASK bands of the doped cell in VASP (32 atoms): 380 s on 8 vCPUs (AMD EPYC).", "TASK bands of the undoped cell in VASP (32 atoms): 250 s on 8 vCPUs (AMD EPYC).", "TASK bands of the undoped cell with carriers in a uniform background in VASP (32 atoms): 250 s on 8 vCPUs (AMD EPYC).", "LAK bands of the doped cell in VASP (32 atoms): 342 s on 8 vCPUs (AMD EPYC).", "LAK bands of the undoped cell in VASP (32 atoms): 258 s on 8 vCPUs (AMD EPYC).", "LAK bands of the undoped cell with carriers in a uniform background in VASP (32 atoms): 298 s on 8 vCPUs (AMD EPYC).", "HSE06 bands of the doped cell in VASP (32 atoms): 669 s on 32 vCPUs (AMD EPYC).", "HSE06 bands of the undoped cell in VASP (32 atoms): 738 s on 32 vCPUs (Intel Xeon).", "HSE06 bands of the undoped cell with carriers in a uniform background in VASP (32 atoms): 560 s on 32 vCPUs (Intel Xeon)."]}